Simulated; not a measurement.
{"formula": "C15H16Br2Cl2O4V", "space_group": "P2/c", "property": "electric field gradients and quadrupole couplings", "method": {"name": "r²SCAN+rVV10", "program": "dft", "known_error": "In our tests on 74 crystals, none a known magnet or with a U, 83 quadrupole couplings lay typically 10% from the measured ones, but small ones can be far off, and in four salts with nearly degenerate d orbitals Fe's Mössbauer splittings were mostly 1.6 to 3 times too large."}, "notes": ["The gradients are for atoms at rest. Vzz is the tensor's principal value of largest size. A coupling is the size of eQVzz/h, for the isotope's tabulated quadrupole moment Q (Stone, IAEA, INDC(NDS)-0833, 2021). A site's number counts its element's sites in the structure's order.", "The gradients are those of the magnetic state, whose order, uneven filling of the orbitals or slight distortion can give a site a gradient or an asymmetry that the structure's symmetry forbids. Where it makes a site's atoms differ, the largest is given. An NQR line leaves out the hyperfine field of that order, which would split it.", "Our tests had no ²H. Where water or a CH₃, NH₃ or NH₄ group turns, a measured coupling is an average, and can be far smaller.", "The remaining notes are on the crystal's structure and ground state.", "Without a U, the gap in r²SCAN+rVV10 of a compound with moments on an open d shell can be several times too narrow.", "r²SCAN+rVV10 can choose the wrong magnetic order, or give one to a crystal that really has none."], "caution": "Some of these results are doubtful; see the notes after them.", "values": {"sites": {"V": {"Vzz_1e21_V_per_m2": 6.14, "asymmetry": 0.76, "isotope": "51V", "quadrupole_coupling_size_MHz": 7.72, "highest_NQR_line_MHz": 1.55}, "H1": {"Vzz_1e21_V_per_m2": 2.76, "asymmetry": 0.02, "isotope": "2H", "quadrupole_coupling_size_MHz": 0.191, "highest_NQR_line_MHz": 0.144}, "H2": {"Vzz_1e21_V_per_m2": 2.84, "asymmetry": 0.04, "isotope": "2H", "quadrupole_coupling_size_MHz": 0.196, "highest_NQR_line_MHz": 0.149}, "H3": {"Vzz_1e21_V_per_m2": 2.95, "asymmetry": 0.02, "isotope": "2H", "quadrupole_coupling_size_MHz": 0.204, "highest_NQR_line_MHz": 0.154}, "H4": {"Vzz_1e21_V_per_m2": 2.94, "asymmetry": 0.03, "isotope": "2H", "quadrupole_coupling_size_MHz": 0.203, "highest_NQR_line_MHz": 0.154}, "H5": {"Vzz_1e21_V_per_m2": 2.75, "asymmetry": 0.09, "isotope": "2H", "quadrupole_coupling_size_MHz": 0.19, "highest_NQR_line_MHz": 0.146}, "H6": {"Vzz_1e21_V_per_m2": 2.75, "asymmetry": 0.1, "isotope": "2H", "quadrupole_coupling_size_MHz": 0.19, "highest_NQR_line_MHz": 0.147}, "H7": {"Vzz_1e21_V_per_m2": 2.7, "asymmetry": 0.09, "isotope": "2H", "quadrupole_coupling_size_MHz": 0.186, "highest_NQR_line_MHz": 0.144}, "H8": {"Vzz_1e21_V_per_m2": 2.6, "asymmetry": 0.06, "isotope": "2H", "quadrupole_coupling_size_MHz": 0.18, "highest_NQR_line_MHz": 0.138}, "C1": {"Vzz_1e21_V_per_m2": -5.07, "asymmetry": 0.75}, "C2": {"Vzz_1e21_V_per_m2": 3.51, "asymmetry": 0.35}, "C3": {"Vzz_1e21_V_per_m2": 2.77, "asymmetry": 0.38}, "C4": {"Vzz_1e21_V_per_m2": 2.88, "asymmetry": 0.34}, "C5": {"Vzz_1e21_V_per_m2": 1.93, "asymmetry": 0.19}, "C6": {"Vzz_1e21_V_per_m2": 3.65, "asymmetry": 0.24}, "C7": {"Vzz_1e21_V_per_m2": -3.05, "asymmetry": 1.0}, "C8": {"Vzz_1e21_V_per_m2": 5.01, "asymmetry": 0.1}, "O1": {"Vzz_1e21_V_per_m2": 15.6, "asymmetry": 0.4, "isotope": "17O", "quadrupole_coupling_size_MHz": 9.65, "highest_NQR_line_MHz": 2.81}, "O2": {"Vzz_1e21_V_per_m2": -14.8, "asymmetry": 0.04, "isotope": "17O", "quadrupole_coupling_size_MHz": 9.14, "highest_NQR_line_MHz": 2.74}, "Br": {"Vzz_1e21_V_per_m2": 35.2, "asymmetry": 0.25, "isotope": "79Br", "quadrupole_coupling_size_MHz": 263, "highest_NQR_line_MHz": 133}, "Cl": {"Vzz_1e21_V_per_m2": 36.2, "asymmetry": 0.08, "Vzz_axis": "towards a neighbouring C", "isotope": "35Cl", "quadrupole_coupling_size_MHz": 71.5, "highest_NQR_line_MHz": 35.8}}}, "structure": {"cell": {"a": 10.587, "b": 6.886, "c": 11.921, "beta": 99.54}, "sites": [["V", "2e", 0, 0.0583, 0.25], ["H", "4g", 0.0767, 0.3419, 0.6857], ["H", "4g", 0.1381, 0.243, 0.9069], ["H", "4g", 0.1378, 0.0451, 0.5608], ["H", "4g", 0.2539, 0.1065, 0.4164], ["H", "4g", 0.2968, 0.4181, 0.5744], ["H", "4g", 0.3366, 0.4383, 0.9612], ["H", "4g", 0.4446, 0.4495, 0.0943], ["H", "4g", 0.415, 0.3188, 0.7497], ["C", "2f", 0.5, 0.7698, 0.25], ["C", "4g", 0.1212, 0.2073, 0.718], ["C", "4g", 0.1546, 0.1559, 0.8353], ["C", "4g", 0.1547, 0.0527, 0.6523], ["C", "4g", 0.2132, 0.0932, 0.2285], ["C", "4g", 0.2142, 0.0268, 0.341], ["C", "4g", 0.2747, 0.2736, 0.1995], ["C", "4g", 0.3445, 0.45, 0.053], ["O", "4g", 0.2806, 0.2823, 0.0887], ["O", "4g", 0.3191, 0.3952, 0.2689], ["Br", "4g", 0.0275, 0.3259, 0.3987], ["Cl", "4g", 0.4777, 0.0859, 0.6245]], "relaxed_in": "r²SCAN+rVV10", "starting_structure": "a measured one from the Crystallography Open Database"}, "ground_state": {"method": "r²SCAN+rVV10", "program": "dft", "energy_above_hull_meV_per_atom": 239, "magnetic_order": "antiferromagnetic", "kind_of_order_is_decided_in_this_method": false}, "notes_on_the_results": {"notes": ["Among the atoms of Cl, Vzz lies along 2 different directions.", "By Löwdin's projections, Cl's p orbital along the axis of Vzz holds 1.27 electrons, and the two across it 1.95 each on average. These counts move charge from anions to cations, so they compare only between sites with like neighbours, and to about 0.03 electron. In our tests such counts followed large changes of a gradient, but not always those of about 10%.", "Where the asymmetry is near 1, Vzz's sign and axis say little.", "The remaining notes are on the crystal's structure and ground state.", "The magnetic order is undecided, since the lowest states are too close to rank with confidence.", "The gap depends on the order: in r²SCAN+rVV10 and on the same k-points, another state, with a net moment of 1.0 μB per formula unit, has a gap that is 0.08 eV narrower."]}, "run_times": {"this_property": ["r²SCAN+rVV10 single point with electric field gradients (80 atoms, 48 k-points, spin-polarised): 1.9 min on 16 vCPUs (AMD EPYC).", "r²SCAN+rVV10 single point (80 atoms, 48 k-points, spin-polarised): 2.2 min on 16 vCPUs (AMD EPYC).", "Together these used 65 vCPU-minutes."]}}